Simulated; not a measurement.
{"formula": "AgSbF7", "space_group": "Pnma", "property": "relaxed structure and formation energy", "method": {"name": "r²SCAN", "program": "dft", "known_error": "On oxides and halides in our tests, it missed measured formation enthalpies by 0.07 eV per atom and volumes by 1% on average. Its competing phases and elements may have used any of our builds. Put on one zero, their energies agreed within 0.13 meV per atom in nine of ten, but about one magnetic run in fifty ended in another state."}, "notes": ["A learned potential took the relaxation's first steps, and DFT finished it. No distortion of lower symmetry was looked for, except any that an order of spins or orbitals brings, so the crystal may be unstable against one.", "The values with spin–orbit coupling rest on a further run, with no atom moved and the spins started along c. All the others leave it out.", "The hull is built from a list of measured and predicted phases of these elements, in the same method. Most of those were relaxed by a learned potential and then loosely by DFT, which in a few left the potential's cell as it was.", "In our tests the cohesive energies of 22 transition metals missed by 0.4 eV per atom on average, and a compound carries its elements' errors in proportion.", "A label such as F1 counts that element's sites, in the structure's order.", "The formation energy is relative to fcc Ag, rhombohedral Sb and F₂ molecules.", "Our list of phases has no other structure of this formula, so none was compared.", "r²SCAN can choose the wrong magnetic order, or give one to a crystal that really has none."], "caution": "Some of these results are doubtful; see the notes after them.", "values": {"formation_energy_eV_per_atom": -2.098, "energy_above_hull_meV_per_atom": 0, "cohesive_energy_eV_per_atom": 3.38, "band_gap_eV": 1.04, "gap_is_direct": false, "least_direct_gap_eV": 1.09, "density_g_per_cm3": 4.2, "volume_Å3_per_atom": 15.93, "magnetic_order": "antiferromagnetic", "kind_of_order_is_decided_in_this_method": true, "net_moment_μB_per_formula_unit": 0.0, "formation_energy_with_spin_orbit_eV_per_atom": -2.094, "band_gap_with_spin_orbit_eV": 0.99, "dimensions_of_bonding": 3, "is_polar": false, "nearest_neighbours_Å": {"Sb–F": 1.86, "Ag–F": 2.02}, "neighbours": {"Ag": "7 F (2 at 2.02 and 5 at 2.37 to 2.43 Å, the nearest two 176° apart) [AgF₇ pentagonal bipyramid]", "Sb": "6 F (1 at 1.86, 2 at 1.90 and 3 at 1.91 Å) [SbF₆ octahedron, angles 85 to 92°]", "F1, F4 and F5": "1 Sb at 1.90 to 1.91 Å and 1 Ag at 2.37 to 2.43 Å (Sb–F–Ag 105 to 149°)", "F2": "1 Sb at 1.86 Å", "F3": "2 Ag at 2.02 Å (146° apart)"}, "shortest_distances_of_other_pairs_Å": {"Ag–Sb": 3.47, "Ag–Ag": 3.87}, "lowest_mixture_of_other_formulas": [{"formula": "AgSb2F12", "space_group": "P-1", "share_of_atoms": 0.417, "formation_energy_eV_per_atom": -2.231, "structure_is_from": "the Materials Project"}, {"formula": "Ag3SbF12", "space_group": "P-1", "share_of_atoms": 0.296, "formation_energy_eV_per_atom": -1.725, "structure_is_by_analogy": true}, {"formula": "Ag3Sb4F24", "space_group": "I-43d", "share_of_atoms": 0.287, "formation_energy_eV_per_atom": -2.239, "structure_is_from": "the Materials Project"}], "energy_above_that_mixture_meV_per_atom": -14}, "structure": {"cell": {"a": 7.728, "b": 7.217, "c": 10.279}, "sites": [["Ag", "4c", 0.1342, 0.25, 0.2431], ["Sb", "4c", 0.2967, 0.25, 0.5575], ["F", "4c", 0.0185, 0.25, 0.024], ["F", "4c", 0.0805, 0.25, 0.6371], ["F", "4c", 0.387, 0.25, 0.193], ["F", "8d", 0.1228, 0.5613, 0.171], ["F", "8d", 0.2231, 0.0708, 0.4324]], "relaxed_in": "r²SCAN", "before_relaxation": {"source": "a guess, made by putting other elements into another crystal's structure, and relaxing or resizing it with learned potentials", "space_group": "Pnma", "cell": {"a": 7.877, "b": 7.232, "c": 10.305}, "sites": [["Ag", "4c", 0.1348, 0.25, 0.242], ["Sb", "4c", 0.2921, 0.25, 0.5544], ["F", "4c", 0.0109, 0.25, 0.027], ["F", "4c", 0.0807, 0.25, 0.6359], ["F", "4c", 0.3874, 0.25, 0.2072], ["F", "8d", 0.1288, 0.5596, 0.167], ["F", "8d", 0.2172, 0.0705, 0.4299]]}}, "notes_on_the_results": {"notes": ["Through its 7 F, Ag shares an edge with 1 Sb, and corners with 2 Ag and 3 Sb. Through its 6 F, Sb shares an edge with 1 Ag, and corners with 3 Ag.", "The relaxed crystal is itself among the listed phases, one built by analogy with a form of AgAsF₇.", "The band gap is indirect, from the zone-boundary point k = (0.5, 0.5, 0.5) to the zone-boundary point k = (0.5, 0, 0). The least direct gap lies at the zone-boundary point k = (0.5, 0, 0). Here k is in the reciprocal axes of the conventional cell.", "Without a U, the gap in r²SCAN of a compound with moments on an open d shell can be several times too narrow."]}, "run_times": {"relaxation_and_ground_state": ["The learned potential PET-MAD, first guess at the structure, which DFT may not use (36 atoms): 16 s on 4 vCPUs (AMD EPYC).", "r²SCAN single point, 19 runs: from 13 s (36 atoms, 72 k-points, light settings) to 55 s (72 atoms, 36 k-points, spin-polarised) on 16 vCPUs (AMD EPYC), summing to 10 min.", "r²SCAN relaxation, 7 runs: from 14 s (36 atoms, 72 k-points, 2 steps) to 1.7 min (72 atoms, 12 k-points, spin-polarised, 9 steps) on 16 vCPUs (AMD EPYC), summing to 4.8 min.", "r²SCAN single point (36 atoms, 72 k-points, spin-polarised, light settings): 1.9 min on 16 vCPUs (AMD EPYC).", "r²SCAN single point with band energies, 3 runs (36 atoms, spin-polarised): from 26 s (18 k-points, bands at 12 k-points) to 92 s (72 k-points, bands at 44 k-points) on 16 vCPUs (AMD EPYC), summing to 3.0 min.", "r²SCAN+SOC single point with band energies (36 atoms, 18 k-points, bands at 12 k-points): 50 s on 16 vCPUs (AMD EPYC).", "Together these used 5.5 vCPU-hours."]}}